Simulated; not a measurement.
{"formula": "Ba2LaTaO6", "space_group": "C2/m", "property": "point defect", "of": {"defect": "K on Ba's site"}, "method": {"name": "DD-RSH-CAM supercell at one k-point, with the atoms held where r²SCAN left them after a search in PBEsol, and corrected for its size", "program": "VASP 6.6.1, with our DFT code for the band gap and the permittivities, and pydefect 0.10.1 for the correction", "known_error": "Four deep acceptors' levels were 0.4 to 1.2 eV deeper than measured."}, "notes": ["Charges from +1 to −1 were calculated, in a supercell of 60 atoms whose images lie 10.5 Å apart. There, at one mean-value k-point, away from Γ, VASP relaxed ten defect structures with PBEsol, and then, with r²SCAN, the best at each charge that the defect held. A relaxation stops, often at its first step in the second functional, once it is predicted to gain under 4 meV more in the first or 8 meV in the second, and that gain is counted. One that runs out of steps may have up to 50 meV left. The size correction (after Kumagai and Oba) uses a static permittivity of 30 to 48 by axis.", "VASP then ran DD-RSH-CAM on three of the defect's structures and on the perfect cell, with the atoms held. Those are the states that were stable in r²SCAN or might become so, and the hybrid hasn't tested any other charge. The valence-band top is the perfect cell's highest level, moved by r²SCAN's step from its k-point to the true top, and the gap of 6.3 eV is DD-RSH-CAM's by our DFT code. These values leave out spin–orbit coupling, which hardly changes the ground state's gap. DD-RSH-CAM's share of exact exchange falls from 100% at short range to 23% at long range, which is the inverse of the crystal's electronic permittivity, and is half way between at 0.3 Å. Where a band edge is made of d levels whose shell isn't full, DD-RSH-CAM's gap can be far too wide: by 1 to 3 eV in the monoxides from MnO to NiO (Liu et al., 2020, J. Phys.: Condens. Matter 32, 015502). In our tests it is 0.7 eV too wide in TiO₂, whose shell is empty, and in LiCoO₂, whose cobalt has no moment, it is 6.5 eV where HSE06 gives 4.2.", "This K has no valence electron left to give once the defect's charge is −1, so at +1 the further holes are on the host's atoms. Only the nearest neighbours are listed, so longer bonds may be left out.", "The remaining notes are on the crystal's structure and ground state.", "In a wide-gap oxide of Ti, V, Nb, Ta, Mo or W, the gap in r²SCAN is typically 0 to 15% below the measured edge of absorption, by our tests."], "caution": "Some of these results are doubtful; see the notes after them.", "structure": {"cell": {"a": 10.533, "b": 6.094, "c": 6.169, "beta": 125.14}, "sites": [["Ba", "4i", 0.2479, 0, 0.7412], ["La", "2a", 0, 0, 0], ["Ta", "2d", 0, 0.5, 0.5], ["O", "4i", 0.2738, 0, 0.2023], ["O", "8j", 0.0394, 0.269, 0.3145]], "relaxed_in": "r²SCAN", "starting_structure": "a calculated one from the Materials Project"}, "values": {"host_band_gap_eV": 6.31, "stable_charges": [1, -1], "transition_levels": [{"charges": "+1/-1", "above_valence_band_eV": 1.79, "below_conduction_band_eV": 4.52}]}, "ground_state": {"method": "r²SCAN", "program": "our DFT code", "energy_above_hull_meV_per_atom": 0, "magnetic_order": "none"}, "notes_on_the_results": {"notes": ["As the Fermi level rises through the gap, the defect's charge goes from +1 to −1. (+1/−1) lies 1.79 eV above the valence-band top and 4.52 eV below the conduction-band bottom. It takes more than one electron at once (negative U), and there the charge 0 lies 0.15 eV higher.", "Counting from the valence-band top, the study from r²SCAN's energies, in HSE06's gap of 5.1 eV, has (+1/0) at 0.81 eV; (0/−1) at 0.91 eV. That puts (+1/0) 4.29 eV and (0/−1) 4.19 eV below HSE06's conduction-band bottom. That study's energy at a charge of 0 isn't plain r²SCAN's, whose self-interaction tends to spread a carrier. The trapped hole's energy is taken from its orbital, as calculated in the same structure without that carrier.", "At a charge of −1, it has 11 O at 2.82 to 3.42 Å, where Ba had 11 O at 2.70 to 3.38 Å. At a charge of +1, it has 10 O at 2.66 to 3.39 Å, where Ba had 9 O at 2.70 to 3.28 Å (of which 1 O is now 3.34 Å away), and lies 0.3 Å off the site, and one O atom has moved 1.0 Å towards the defect's site, and two O have formed a bond of 1.50 Å.", "At a charge of +1, DD-RSH-CAM leaves a force of 1.0 eV/Å, net of any in the perfect cell, on an atom, so that state might gain up to some tenths of an eV by relaxing. With self-interaction taken out, the study in r²SCAN traps a hole 0.91 eV from the valence-band top, at a charge of 0. Methods can differ by half an eV or more on such a carrier, even on one structure."]}, "run_times": {"this_property": ["Our DFT code, r²SCAN DFPT permittivity and Born charges with their ground state (10 atoms, 60 k-points, further k-points of its own for the field's response): 12 s on 16 vCPUs (AMD EPYC).", "Our DFT code, RPA@r²SCAN dielectric matrix at one q-point with its ground state (10 atoms, 4 k-points, 675 empty bands, 150 eV screening cutoff): 12 s on 16 vCPUs (Intel Xeon).", "Our DFT code, DD-RSH-CAM single point (10 atoms, 3×3×3 k-mesh): 24 s on 16 vCPUs (Intel Xeon).", "Our DFT code, DD-RSH-CAM's screened stand-in single point with band energies (10 atoms, 3×3×3 k-mesh, bands at 8 k-points): 77 s on 16 vCPUs (Intel Xeon).", "Our DFT code, r²SCAN single point (10 atoms, 60 k-points): 7 s on 4 vCPUs (AMD EPYC).", "Our DFT code, HSE06 single point with band energies (10 atoms, 3×3×3 k-mesh, bands at 8 k-points): 31 s on 16 vCPUs (AMD EPYC).", "Our DFT code, r²SCAN single point with band energies (10 atoms, 5×5×5 k-mesh, bands at 4 k-points): 15 s on 4 vCPUs (Intel Xeon).", "Our DFT code, r²SCAN DFPT Γ-point phonons, permittivity and Born charges with their ground state (10 atoms, 60 k-points, further k-points of its own for the field's response): 18 s on 16 vCPUs (AMD EPYC).", "pydefect, finite-size charge corrections, 22 runs: 2 to 3 s each on 4 vCPUs, summing to 45 s.", "Its runs, timed or not, include those on the perfect crystal, and the semilocal search for the defect's structures."]}}